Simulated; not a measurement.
{"material": "P4/nmm BiOCl(001) on Fm-3m NbN(100)", "what": "A dielectric film's permittivity, and the inverse capacitance of its ideal interface, calculated in r²SCAN+rVV10", "check_against_measurements": "The interface capacitance from this method failed its check against measurements, so it is only an ideal, abrupt interface's and shouldn't be taken for a real device's. On six measured capacitors it did worse than guessing, being about 60 m²/F too low for two of amorphous Al₂O₃, for which sapphire stood in, and from 7 too low to 9 too high for the others. The permittivities were far better than guessing, but also missed the bars that were set beforehand: the static one through a few crystals with soft modes, and the electronic one narrowly.", "cell": {"method": "Both lattices are from r²SCAN+rVV10 in VASP, and the electrode is strained to fit the film. This is the pair's smallest fit, whose faces needn't be those that would grow. The learned potential PET-MAD, with D3's dispersion, relaxed 32 placings and chose the endings and how the two lie. r²SCAN+rVV10 in our DFT code then relaxed the stack to 0.01 eV/Å, within any symmetry that it nearly had, and with the electrode's last 3 Å held where that potential left it. The DFT runs have no spin. It wasn't searched for unstable modes, and nothing tests whether the two would react.", "film": {"bulk_lattice_lengths_A": [3.893, 3.893, 7.352], "atoms": 150, "thickness_between_outer_atoms_A": 34.9, "plane_at_the_interface_before_relaxing": "5 Cl"}, "electrode": {"bulk_lattice_lengths_A": [4.404, 4.404, 4.404], "atoms": 80, "thickness_between_outer_atoms_A": 9.3, "plane_at_the_interface_before_relaxing": "8 Nb and 8 N", "strain_in_the_plane": "−1.2% and −1.2%"}, "shortest_distance_across": "2.79 Å, from the electrode's Nb to the film's Cl"}, "with_frozen_ions": {"method": "r²SCAN+rVV10, with electrons and then holes drawn in by a charged sheet over the film. The ions are frozen.", "program": "our DFT code", "no_value": "The gate changed the filling of the film's own levels by more than our limit, which is 2% of the added carriers, with both electrons and holes. That says nothing of a real stack's leakage, since this functional's gaps are too narrow and the levels may belong to the film's cut faces."}, "bulk_crystal": {"method": "The dielectric response of the film's bulk crystal in r²SCAN+rVV10, along the film's normal, at 0 K and in a fixed cell", "program": "our DFT code", "known_error": "Against measurements, the electronic value was 5% too high on average (41 crystals). The static one was a median of 5% off (43), but up to 60% too high where a mode is soft, and over three times too high in rutile.", "pressure_at_this_lattice_GPa": -0.1, "static_permittivity": 11.8, "electronic_permittivity": 4.77}, "structure": {"about": "As relaxed above. The first 150 atoms are the film's.", "cell_in_the_plane_A": [[3.893, 7.786], [-7.786, 3.893]], "symbols": "Cl Bi O O Bi Cl Cl Bi O O Bi Cl Cl Bi O O Bi Cl Cl Bi O O Bi Cl Cl Bi O O Bi Cl Cl Bi O O Bi Cl Cl Bi O O Bi Cl Cl Bi O O Bi Cl Cl Bi O O Bi Cl Cl Bi O O Bi Cl Cl Bi O O Bi Cl Cl Bi O O Bi Cl Cl Bi O O Bi Cl Cl Bi O O Bi Cl Cl Bi O O Bi Cl Cl Bi O O Bi Cl Cl Bi O O Bi Cl Cl Bi O O Bi Cl Cl Bi O O Bi Cl Cl Bi O O Bi Cl Cl Bi O O Bi Cl Cl Bi O O Bi Cl Cl Bi O O Bi Cl Cl Bi O O Bi Cl Cl Bi O O Bi Cl Nb N Nb N Nb N Nb N Nb N Nb N Nb N Nb N Nb N Nb N Nb N Nb N Nb N Nb N Nb N Nb N Nb N Nb N Nb N Nb N Nb N Nb N Nb N Nb N Nb N Nb N Nb N Nb N Nb N Nb N Nb N Nb N Nb N Nb N Nb N Nb N Nb N Nb N Nb N Nb N", "positions_A": "-1.94 3.91 52.49; -3.89 5.86 51.13; -3.89 3.91 49.88; -1.94 5.86 49.88; -1.94 3.91 48.63; -3.89 5.86 47.29; -1.94 3.91 45.09; -3.89 5.86 43.77; -3.89 3.91 42.51; -1.94 5.86 42.51; -1.94 3.91 41.27; -3.88 5.86 39.93; -1.94 3.91 37.73; -3.88 5.86 36.41; -3.88 3.91 35.16; -1.94 5.86 35.16; -1.94 3.91 33.91; -3.88 5.86 32.56; -1.93 3.91 30.37; -3.88 5.86 29.06; -3.88 3.91 27.80; -1.93 5.86 27.80; -1.93 3.91 26.57; -3.88 5.86 25.19; -1.92 3.92 22.99; -3.88 5.86 21.72; -3.88 3.93 20.44; -1.95 5.87 20.45; -1.93 3.92 19.26; -4.08 5.92 17.63; -1.94 7.80 52.49; -3.89 9.75 51.13; -3.89 7.80 49.88; -1.94 9.75 49.88; -1.94 7.80 48.63; -3.89 9.75 47.29; -1.94 7.80 45.09; -3.89 9.75 43.77; -3.89 7.80 42.51; -1.94 9.75 42.51; -1.94 7.80 41.27; -3.88 9.75 39.93; -1.94 7.80 37.73; -3.88 9.75 36.41; -3.88 7.80 35.16; -1.94 9.75 35.16; -1.94 7.80 33.91; -3.88 9.75 32.56; -1.93 7.80 30.37; -3.88 9.75 29.06; -3.88 7.80 27.80; -1.93 9.75 27.80; -1.93 7.80 26.57; -3.88 9.75 25.19; -1.91 7.80 22.99; -3.87 9.75 21.72; -3.87 7.80 20.42; -1.90 9.75 20.43; -1.91 7.81 19.25; -3.68 9.70 17.69; -5.83 3.91 52.49; 0.01 1.96 51.13; 0.01 0.02 49.88; -5.83 5.86 49.88; -5.83 3.91 48.63; 0.01 1.96 47.29; -5.83 3.91 45.09; 0.01 1.96 43.77; 0.01 0.02 42.51; -5.83 5.86 42.51; -5.83 3.91 41.27; 0.01 1.96 39.93; -5.83 3.91 37.73; 0.01 1.96 36.41; 0.01 0.02 35.16; -5.83 5.86 35.16; -5.83 3.91 33.91; 0.01 1.96 32.56; -5.83 3.91 30.37; 0.02 1.96 29.06; 0.02 0.02 27.80; -5.82 5.86 27.80; -5.82 3.91 26.57; 0.01 1.96 25.19; -5.82 3.91 23.00; 0.02 1.96 21.72; -3.87 11.68 20.43; -5.84 5.85 20.43; -5.81 3.91 19.21; -0.01 1.79 17.65; 1.95 3.91 52.49; 0.01 5.86 51.13; 0.01 3.91 49.88; 1.95 5.86 49.88; 1.95 3.91 48.63; 0.01 5.86 47.29; 1.95 3.91 45.09; 0.01 5.86 43.77; 0.01 3.91 42.51; 1.95 5.86 42.51; 1.95 3.91 41.27; 0.01 5.86 39.93; 1.96 3.91 37.73; 0.01 5.86 36.41; 0.01 3.91 35.16; 1.96 5.86 35.16; 1.96 3.91 33.91; 0.01 5.86 32.56; 1.96 3.91 30.37; 0.01 5.86 29.06; 0.01 3.91 27.80; 1.96 5.86 27.80; 1.96 3.91 26.57; 0.02 5.86 25.19; 1.95 3.92 22.99; 0.02 5.86 21.73; 0.02 3.89 20.45; 1.98 5.86 20.44; 1.95 3.91 19.25; -0.01 5.83 17.95; 1.95 7.80 52.49; 0.01 9.75 51.13; 0.01 7.80 49.88; -1.94 1.96 49.88; 1.95 7.80 48.63; 0.01 9.75 47.29; 1.95 7.80 45.09; 0.01 9.75 43.77; 0.01 7.80 42.51; -1.94 1.96 42.51; 1.95 7.80 41.27; 0.01 9.75 39.93; 1.96 7.80 37.73; 0.01 9.75 36.41; 0.01 7.80 35.16; -1.94 1.96 35.16; 1.96 7.80 33.91; 0.01 9.75 32.56; 1.96 7.80 30.37; 0.01 9.75 29.06; 0.02 7.80 27.80; -1.93 1.96 27.80; 1.96 7.80 26.57; 0.02 9.75 25.19; 1.96 7.79 22.99; -3.87 1.97 21.72; 0.03 7.82 20.44; -1.92 1.96 20.42; 1.97 7.79 19.24; -3.79 2.17 17.69; -2.89 9.83 6.29; -0.94 8.86 6.00; -0.95 8.86 8.21; -2.90 9.83 8.42; -2.99 9.75 10.71; -1.00 8.84 10.57; -0.83 8.95 12.93; -2.75 9.93 12.84; -2.96 9.90 14.95; -1.04 8.80 15.17; -4.83 5.94 6.29; -2.89 4.96 6.00; -2.90 4.97 8.21; -4.84 5.94 8.42; -4.95 5.97 10.71; -3.01 4.95 10.42; -2.75 5.03 12.66; -4.67 6.02 12.83; -4.88 5.86 14.92; -2.86 4.94 14.95; -1.91 6.91 6.29; 0.03 5.94 6.00; 0.02 5.94 8.21; -1.92 6.91 8.42; -1.93 6.79 10.70; 0.05 5.95 10.56; -0.14 5.87 12.89; -1.98 7.10 12.82; -1.83 6.87 14.85; 0.09 5.93 15.13; 1.01 7.88 6.29; 2.95 6.91 6.00; 2.94 6.91 8.21; 1.00 7.89 8.42; 1.00 8.02 10.69; 2.93 6.96 10.58; 2.97 6.78 12.94; 1.01 7.72 12.81; 0.93 7.87 14.85; 2.90 7.01 15.19; -3.86 3.02 6.29; -1.91 2.04 6.00; -1.92 2.05 8.21; -3.87 3.02 8.42; -3.78 2.95 10.69; -1.81 2.06 10.42; -2.10 1.98 12.66; -3.92 3.21 12.82; -3.92 2.88 14.93; -1.95 2.04 14.91; -0.94 3.99 6.29; 1.01 3.02 6.00; 1.00 3.02 8.21; -0.95 3.99 8.42; -1.04 4.05 10.69; 0.95 3.13 10.44; 1.05 2.85 12.66; -0.91 3.80 12.79; -0.92 4.09 14.82; 1.03 3.04 14.96; 1.98 4.96 6.29; -3.86 7.88 6.00; -3.87 7.89 8.21; 1.97 4.97 8.42; 2.09 4.95 10.68; -3.82 7.79 10.42; -3.92 8.07 12.66; 1.79 4.90 12.79; 2.03 5.06 14.84; -3.89 7.91 14.91; 0.03 1.07 6.29; -5.80 3.99 6.00; -5.82 3.99 8.21; 0.02 1.07 8.42; 0.13 1.15 10.73; -5.80 3.96 10.61; -5.85 4.15 13.02; -0.14 1.00 12.85; 0.11 1.05 14.95; -5.77 3.94 15.30"}, "run_times": ["structure search with the learned potential PET-MAD and D3 (230 atoms): 459 s on 16 vCPUs (Intel Xeon).", "r²SCAN+rVV10 relaxation of the stack in our DFT code (230 atoms): 1,327 s on 32 vCPUs (AMD EPYC).", "r²SCAN+rVV10 gating of the stack in our DFT code, with no result: 999 s on 32 vCPUs (AMD EPYC).", "r²SCAN+rVV10 gating of the stack with frozen ions in our DFT code (230 atoms): 992 s on 32 vCPUs (AMD EPYC).", "r²SCAN+rVV10 dielectric response of the bulk crystal in our DFT code (6 atoms): 39 s on 16 vCPUs (AMD EPYC)."]}